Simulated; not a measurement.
{"formula": "CrTiTe4", "space_group": "P2/m", "property": "band gap", "method": {"name": "HSE06, without phonons or spin–orbit coupling", "program": "dft", "known_error": "In our tests HSE06 left no gap in two magnets that are measured to have one of about 1 eV or more."}, "notes": ["The calculation keeps the crystal's symmetry, so it could miss a gap that needs orbitals or charges to order, or atoms to pair.", "The remaining notes are on the crystal's structure and ground state.", "r²SCAN+rVV10 can give a metal moments that are too large, or that the real one lacks, and can choose the wrong order."], "values": {"band_gap_eV": 0.0}, "structure": {"cell": {"a": 6.434, "b": 3.76, "c": 7.141, "beta": 107.63}, "sites": [["Cr", "1a", 0, 0, 0], ["Ti", "1e", 0.5, 0.5, 0], ["Te", "2m", 0.2465, 0, 0.7496], ["Te", "2n", 0.2438, 0.5, 0.2459]], "relaxed_in": "r²SCAN+rVV10", "starting_structure": "a calculated one from the Alexandria database"}, "ground_state": {"method": "r²SCAN+rVV10", "program": "dft", "energy_above_hull_meV_per_atom": 23, "band_gap_eV": 0.0, "band_gap_with_spin_orbit_eV": 0.0, "magnetic_order": "antiferromagnetic"}, "notes_on_the_results": {"notes": ["The remaining notes are on the crystal's structure and ground state.", "Another structure of this formula, one from Alexandria in space group C2/m, lies 9 meV per atom below the crystal."]}, "run_times": {"this_property": ["HSE06 single point with band energies (12 atoms, 48 k-points, bands at 9 k-points, spin-polarised): 89 s on 16 vCPUs (AMD EPYC).", "HSE06 single point with band energies (12 atoms, 48 k-points, bands at 9 k-points, spin-polarised): 72 s on 32 vCPUs (AMD EPYC).", "PBEsol+U single point, 6 runs (12 atoms, 8 k-points, spin-polarised): 9 to 15 s each on 4 vCPUs (AMD EPYC), summing to 75 s.", "PBEsol+U search for the lowest filling of the orbitals (12 atoms, 8 k-points, spin-polarised, light settings): 7 s on 4 vCPUs (AMD EPYC).", "Together these used 68 vCPU-minutes."]}}